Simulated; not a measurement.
{"formula": "Th2Rh5Ge2", "space_group": "P4/mmm", "property": "Bader charges", "method": {"name": "r²SCAN, with Bader's analysis of the density", "program": "our DFT code", "known_error": "In our tests on over 100 crystals, our DFT code's and VASP's mean charges of an element differed by 0.01 e in the median, and by about 0.3 e at most, in perchlorates, where our DFT code's match a calculation with all the electrons."}, "notes": ["Sites are numbered by element in the order of the structure's list, and are given only where an element's atoms differ by 0.05 e or more.", "A Bader charge is not an oxidation state: in a salt it's usually smaller, and in an alloy it also counts how the atoms share the space.", "Our own script averages the atoms' charges, and gives any maximum of the density on a bond between two like atoms of a non-metal or metalloid to those atoms.", "Electrons between the atoms, as in an electride, count as an atom's unless the density has a maximum there.", "The values leave out spin–orbit coupling."], "values": {"mean_charges_e": {"Th": 1.84, "Rh": -0.71, "Ge": -0.06}, "charges_of_unlike_sites_e": {"Th1": 1.71, "Th2": 1.97, "Rh1": -0.65, "Rh2": -0.73}, "mean_basin_volumes_Å3": {"Th": 20.0, "Rh": 18.1, "Ge": 15.0}}, "structure": {"cell": {"a": 4.226, "c": 8.993}, "sites": [["Th", "1a", 0, 0, 0], ["Th", "1b", 0, 0, 0.5], ["Rh", "1c", 0.5, 0.5, 0], ["Rh", "4i", 0, 0.5, 0.2317], ["Ge", "2h", 0.5, 0.5, 0.3562]], "relaxed_in": "r²SCAN", "starting_structure": "a calculated one from the Alexandria database"}, "ground_state": {"method": "r²SCAN", "program": "our DFT code", "energy_above_hull_meV_per_atom": 0, "magnetic_order": "none"}, "run_times": {"this_property": ["Our DFT code, r²SCAN single point with Bader charges (9 atoms, 576 k-points): 56 s on 4 vCPUs (Intel Xeon)."]}}